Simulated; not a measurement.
{"material": "amorphous SiO₂/largely crystalline HfO₂ with an oxide layer of 50% Al and 50% Ce, at 10.9×10¹⁴ cations/cm²", "family": "thinner and thicker dipole layers between amorphous silica and largely crystalline hafnia", "design": {"dopant": "Al", "codopant": "Ce", "share": 50, "cations": 12}, "added_cations_1e14_per_cm2": {"Al": 5.44, "Ce": 5.44}, "method": "Learned potentials made this structure. NEP89 quenched the two films, and PET-MAD relaxed them, and then, with every mass set to 25 u, melted the middle of the stack at 5000 K, held it at 3200 K for 4.5 ps, cooled it to 1400 K in 9 ps and then to 100 K, and relaxed it. r²SCAN at 500 eV (PAW, Γ point, dipole correction) then relaxed it for up to 12 steps, towards 0.12 eV/Å. Atoms tagged 0 stayed where the potentials put them, and those tagged 2 moved as one body. The undoped stacks' and crystalline oxides' values were calculated beforehand in the DFT code, with the same PAW files. A threshold shift is the vacuum step of a blank, which is the same stack with a layer of HfO₂, less this stack's. The blank's layer has as many cations as this one. What HSE06 adds to the blank is taken from a blank with eight. No cell was tested for whether bonds still join the silica to the hafnia.", "check_against_measurements": "At this dose the method failed its check. With La, Al and Y, mean shifts from the blank were 0.37 V off, where predicting no shift gives 0.29, though the three came out in the measured order. From the stack with no layer, which wasn't the check's zero, they were 0.20 V off. The measured values were interpolated or scaled from other doses, and the other elements and quantities are unchecked at this one. Measured with Al alone, in other stacks: +40 mV for each 10¹⁴/cm² (Suarez-Segovia et al., IEEE Electron Device Letters), and +0.12 V for 0.56 nm of its oxide (Zheng et al., IEEE Transactions on Electron Devices, 2022). No measured shift was compared for Ce.", "limits": "There is no silicon channel, gate metal or fixed charge, and the layer was put at the interface by hand. The potentials have no explicit long-range electrostatics. PET-MAD's energies favour large dipoles more than r²SCAN's do, so it probably exaggerates differences between layers. The slab's free faces can set its gap. The melt's height is fixed by an assumed volume for each oxide, which the added thickness mostly repeats.", "note": "This is one small glass. Its step scatters from glass to glass by 0.6 to 1.2 V, depending on the layer, so only the mean of many is a prediction. A state's shares are as the DFT code divides it among the atoms, and another division would give other shares.", "zero_of_the_shifts": "The blank only adds HfO₂ to HfO₂, which should shift nothing, yet its vacuum step lies 0.41 ± 0.05 V from that of the stack with no layer, for an unknown cause. So the zero of these shifts is unsure by about that much, and those from the blank were mostly more negative than the measured ones.", "threshold_shift_of_all_cells_V": {"mean": -0.475, "standard_error": 0.065, "cells": 122, "mean_from_the_stack_with_no_layer": -0.058}, "r2SCAN": {"vacuum_step_hafnia_less_silica_eV": -2.545, "slab_gap_eV": 0.826, "highest_filled_state_shares": {"O": 0.69, "Si": 0.01, "Hf": 0.0, "Ce": 0.3, "Al": 0.0}, "lowest_empty_state_shares": {"O": 0.03, "Si": 0.0, "Hf": 0.0, "Ce": 0.97, "Al": 0.0}, "threshold_shift_V": 0.872, "largest_force_left_eV_per_angstrom": 0.08, "dopants": {"Al": {"effective_coordination_number": 4.25, "oxygen_bond_angstrom": 1.796, "share_of_its_oxygens_on_Si": 0.42, "share_of_its_oxygens_on_Hf": 0.42}, "Ce": {"effective_coordination_number": 4.26, "oxygen_bond_angstrom": 2.159, "share_of_its_oxygens_on_Si": 0.33, "share_of_its_oxygens_on_Hf": 0.42}}, "Si_O_Si_bridges": 40, "oxygens_on_one_Si": 16, "O_O_bonds": 0}, "structure_from_the_learned_potentials": {"cell_angstrom": [10.5, 10.5, 30.0], "elements": "O O O O O Si Si O Si Si Si Si O O O O O O Si O O O Si O Si Si O Si Si O O O O O O Si O O O O Si O O O O Si Si Si O O O Si Si Si O O O O O O O Si O O O Si O O Si Si O O Hf O O O Hf Hf O O O O Hf O O Hf O O Hf O Hf O O O Hf O O O O O Hf Hf O O O O O O O Hf O O O O O O O Hf Hf Hf Hf O O O O O Hf O O Hf Hf O O Hf Hf O O Hf Hf O Hf Hf O O O O O Ce O O Al O O Al O O Al Al Ce Ce O O O Al Ce O O O Ce O Al O Ce O O O O", "tags": "000111011101001011000011101100111010001100010100101011000010011110001111122112112121112111222211122221122222211211121122211122222212112112111221111111111111111111111111111111111", "positions_angstrom": [[0.65, 7.372, 8.592], [7.923, 1.244, 8.821], [8.606, 9.774, 5.808], [4.094, 4.04, 10.6], [3.003, 0.364, 10.923], [7.776, 6.852, 9.982], [7.054, 9.508, 6.251], [7.04, 7.048, 13.419], [8.217, 2.822, 9.213], [6.03, 6.638, 12.276], [3.577, 5.791, 7.183], [3.24, 7.528, 11.815], [9.646, 9.429, 8.116], [1.666, 3.479, 5.256], [8.908, 8.006, 10.071], [0.365, 2.667, 7.354], [7.432, 1.262, 13.932], [2.641, 6.213, 11.073], [6.63, 6.561, 6.986], [2.725, 1.775, 6.878], [2.504, 6.864, 6.584], [7.392, 6.573, 8.431], [4.649, 3.765, 12.105], [0.72, 1.463, 11.177], [8.512, 8.946, 16.718], [6.426, 0.661, 8.558], [5.44, 0.251, 9.806], [0.484, 3.068, 10.963], [10.016, 9.482, 6.548], [9.395, 3.806, 5.483], [9.582, 3.089, 10.119], [1.551, 3.881, 10.067], [2.331, 8.117, 13.014], [0.58, 0.2, 6.365], [8.478, 3.831, 12.908], [1.262, 1.297, 7.367], [8.175, 3.65, 7.796], [7.003, 2.709, 5.557], [7.042, 3.184, 10.244], [5.938, 4.928, 12.175], [0.353, 3.848, 6.208], [1.536, 0.612, 8.796], [5.041, 6.431, 7.275], [5.178, 10.17, 12.367], [3.737, 4.37, 6.437], [8.743, 4.363, 14.387], [5.783, 1.675, 5.866], [3.136, 2.977, 5.872], [0.279, 2.899, 17.602], [4.432, 2.27, 5.139], [0.979, 0.259, 16.289], [7.929, 3.869, 6.21], [2.798, 4.91, 10.112], [1.491, 0.286, 10.367], [6.676, 9.743, 7.824], [6.801, 7.912, 6.081], [5.627, 1.62, 7.501], [6.175, 0.134, 5.424], [5.46, 6.676, 15.97], [0.434, 5.36, 6.824], [0.163, 8.031, 6.131], [10.241, 8.526, 9.335], [0.671, 9.365, 10.404], [3.372, 3.982, 13.063], [10.403, 6.732, 12.011], [0.928, 6.899, 7.037], [2.892, 5.455, 8.614], [7.207, 5.324, 6.099], [4.451, 10.097, 10.938], [1.85, 4.133, 13.606], [4.882, 3.676, 15.82], [9.858, 5.466, 14.695], [3.077, 2.614, 19.6], [1.488, 0.177, 22.848], [10.233, 8.282, 24.858], [6.605, 6.604, 21.179], [6.61, 7.942, 19.377], [3.236, 1.594, 23.331], [3.122, 9.308, 20.871], [10.264, 1.316, 21.231], [6.737, 0.224, 24.803], [1.219, 1.176, 19.16], [10.234, 6.842, 23.334], [8.365, 6.883, 19.355], [3.229, 8.964, 16.856], [8.306, 5.347, 20.714], [4.984, 7.957, 23.044], [3.091, 1.834, 17.604], [1.329, 10.352, 20.667], [8.71, 1.33, 19.168], [4.985, 9.43, 24.433], [8.496, 5.429, 22.849], [3.235, 0.225, 24.804], [8.482, 7.955, 23.047], [4.899, 5.057, 17.184], [3.146, 1.277, 21.164], [9.944, 8.723, 17.526], [6.731, 8.283, 24.861], [4.985, 2.708, 23.041], [6.736, 5.473, 24.803], [4.985, 4.18, 24.432], [1.682, 5.252, 20.816], [7.35, 4.925, 15.059], [10.238, 5.474, 24.808], [3.235, 5.475, 24.806], [3.236, 8.285, 24.859], [8.496, 0.177, 22.849], [1.487, 5.427, 22.849], [10.237, 0.223, 24.806], [10.381, 7.456, 19.099], [1.744, 6.539, 19.275], [8.485, 2.706, 23.046], [3.346, 6.661, 21.16], [1.472, 3.276, 14.938], [3.008, 5.745, 16.667], [1.484, 7.955, 23.048], [1.214, 7.844, 15.668], [3.261, 7.969, 19.399], [3.234, 6.845, 23.333], [6.733, 6.844, 23.334], [1.485, 9.43, 24.434], [6.566, 4.106, 20.594], [10.079, 9.213, 20.528], [1.176, 3.566, 19.95], [4.99, 0.181, 22.848], [10.237, 3.033, 24.856], [8.486, 9.429, 24.433], [6.733, 3.034, 24.857], [1.488, 2.706, 23.044], [1.488, 4.179, 24.433], [8.558, 0.12, 20.759], [3.237, 3.033, 24.858], [6.868, 9.383, 20.723], [4.904, 5.23, 20.676], [6.734, 1.596, 23.333], [10.266, 6.229, 21.049], [6.824, 1.356, 21.167], [8.488, 4.179, 24.433], [5.014, 0.11, 20.742], [4.997, 6.675, 19.026], [7.016, 2.588, 19.202], [10.236, 1.592, 23.332], [4.986, 5.43, 22.847], [3.333, 4.032, 21.209], [5.13, 0.804, 15.107], [1.539, 8.975, 18.813], [0.738, 3.695, 12.461], [6.692, 2.681, 15.731], [10.273, 5.951, 17.755], [6.418, 7.262, 10.836], [5.776, 0.923, 13.382], [9.018, 3.043, 15.341], [4.118, 4.26, 18.923], [1.283, 9.145, 16.916], [4.897, 9.317, 19.1], [7.276, 8.91, 17.788], [7.03, 6.675, 15.125], [10.247, 2.525, 19.371], [0.032, 7.521, 13.612], [9.588, 0.927, 14.461], [3.903, 8.547, 10.735], [4.513, 6.983, 12.753], [1.846, 5.683, 14.159], [7.569, 4.227, 11.509], [3.252, 7.248, 15.116], [8.922, 3.72, 19.765], [6.653, 4.009, 17.791], [8.593, 10.392, 16.029], [0.77, 4.829, 16.409], [8.294, 7.733, 15.68], [1.368, 1.55, 17.341], [6.512, 1.405, 17.474], [4.67, 0.264, 17.088], [8.295, 5.546, 10.702], [4.993, 1.644, 19.457], [5.377, 2.445, 12.574], [10.048, 9.795, 13.527]]}, "structure_after_r2SCAN": {"cell_angstrom": [10.5, 10.5, 30.0], "elements": "O O O O O Si Si O Si Si Si Si O O O O O O Si O O O Si O Si Si O Si Si O O O O O O Si O O O O Si O O O O Si Si Si O O O Si Si Si O O O O O O O Si O O O Si O O Si Si O O Hf O O O Hf Hf O O O O Hf O O Hf O O Hf O Hf O O O Hf O O O O O Hf Hf O O O O O O O Hf O O O O O O O Hf Hf Hf Hf O O O O O Hf O O Hf Hf O O Hf Hf O O Hf Hf O Hf Hf O O O O O Ce O O Al O O Al O O Al Al Ce Ce O O O Al Ce O O O Ce O Al O Ce O O O O", "tags": "000111011101001011000011101100111010001100010100101011000010011110001111122112112121112111222211122221122222211211121122211122222212112112111221111111111111111111111111111111111", "positions_angstrom": [[0.65, 7.372, 8.592], [7.923, 1.244, 8.821], [8.606, 9.774, 5.808], [4.039, 3.945, 10.518], [2.963, 0.364, 10.934], [7.736, 6.887, 9.968], [7.054, 9.508, 6.251], [7.042, 7.009, 13.275], [8.184, 2.823, 9.192], [5.97, 6.64, 12.176], [3.577, 5.791, 7.183], [3.214, 7.53, 11.725], [9.646, 9.429, 8.116], [1.666, 3.479, 5.256], [8.878, 8.028, 10.078], [0.365, 2.667, 7.354], [7.346, 1.253, 13.763], [2.697, 6.157, 11.061], [6.63, 6.561, 6.986], [2.725, 1.775, 6.878], [2.504, 6.864, 6.584], [7.392, 6.573, 8.431], [4.569, 3.737, 12.031], [0.667, 1.46, 11.159], [8.389, 9.066, 16.521], [6.426, 0.661, 8.558], [5.412, 0.258, 9.786], [0.423, 3.068, 10.949], [10.016, 9.482, 6.548], [9.395, 3.806, 5.483], [9.516, 3.102, 10.135], [1.487, 3.89, 10.071], [2.28, 8.138, 12.898], [0.58, 0.2, 6.365], [8.359, 3.804, 12.839], [1.262, 1.297, 7.367], [8.175, 3.65, 7.796], [7.003, 2.709, 5.557], [6.972, 3.203, 10.172], [5.825, 4.932, 12.096], [0.353, 3.848, 6.208], [1.536, 0.612, 8.796], [5.041, 6.431, 7.275], [5.127, 10.1, 12.302], [3.737, 4.37, 6.437], [8.679, 4.376, 14.289], [5.783, 1.675, 5.866], [3.136, 2.977, 5.872], [0.112, 2.991, 17.415], [4.432, 2.27, 5.139], [0.946, 0.323, 16.081], [7.929, 3.869, 6.21], [2.767, 4.871, 10.079], [1.456, 0.285, 10.357], [6.676, 9.743, 7.824], [6.801, 7.912, 6.081], [5.627, 1.62, 7.501], [6.175, 0.134, 5.424], [5.37, 6.716, 15.781], [0.434, 5.36, 6.824], [0.163, 8.031, 6.131], [10.229, 8.515, 9.329], [0.644, 9.365, 10.405], [3.289, 3.935, 12.986], [10.584, 6.653, 11.743], [0.928, 6.899, 7.037], [2.892, 5.455, 8.614], [7.207, 5.324, 6.099], [4.399, 10.079, 10.87], [1.791, 4.11, 13.574], [4.826, 3.701, 15.602], [9.799, 5.481, 14.547], [2.91, 2.732, 19.411], [1.321, 0.272, 22.605], [10.065, 8.377, 24.615], [6.433, 6.712, 20.953], [6.463, 8.051, 19.174], [3.068, 1.689, 23.089], [2.993, 9.431, 20.538], [10.102, 1.442, 20.972], [6.57, 0.319, 24.56], [1.105, 1.275, 18.921], [10.066, 6.937, 23.092], [8.202, 6.978, 19.16], [3.081, 8.929, 16.912], [8.134, 5.432, 20.484], [4.817, 8.052, 22.802], [2.943, 2.01, 17.379], [1.172, 10.44, 20.416], [8.556, 1.416, 18.931], [4.818, 9.525, 24.19], [8.329, 5.524, 22.606], [3.068, 0.32, 24.562], [8.314, 8.05, 22.804], [4.827, 5.084, 16.963], [2.969, 1.381, 20.955], [9.823, 8.807, 17.303], [6.564, 8.378, 24.618], [4.817, 2.803, 22.798], [6.569, 5.568, 24.561], [4.818, 4.275, 24.189], [1.529, 5.382, 20.566], [7.305, 4.959, 14.98], [10.07, 5.568, 24.565], [3.068, 5.57, 24.563], [3.068, 8.38, 24.616], [8.329, 0.272, 22.606], [1.32, 5.522, 22.606], [10.07, 0.318, 24.563], [10.209, 7.541, 18.894], [1.595, 6.638, 18.986], [8.318, 2.801, 22.803], [3.173, 6.765, 20.91], [1.432, 3.284, 14.934], [2.924, 5.795, 16.512], [1.317, 8.05, 22.805], [1.132, 7.897, 15.517], [3.111, 8.113, 18.996], [3.066, 6.94, 23.091], [6.565, 6.939, 23.092], [1.318, 9.525, 24.191], [6.398, 4.225, 20.359], [9.892, 9.319, 20.336], [1.016, 3.689, 19.714], [4.822, 0.276, 22.605], [10.07, 3.128, 24.613], [8.318, 9.524, 24.191], [6.566, 3.129, 24.614], [1.321, 2.8, 22.801], [1.32, 4.274, 24.19], [8.393, 0.207, 20.522], [3.07, 3.128, 24.615], [6.702, 9.485, 20.539], [4.732, 5.362, 20.432], [6.567, 1.691, 23.09], [10.116, 6.333, 20.817], [6.663, 1.473, 20.929], [8.321, 4.274, 24.19], [4.839, 0.185, 20.51], [4.867, 6.78, 18.771], [6.868, 2.671, 19.014], [10.069, 1.687, 23.089], [4.819, 5.525, 22.604], [3.168, 4.142, 20.977], [5.035, 0.791, 14.97], [1.305, 9.089, 18.652], [0.647, 3.646, 12.475], [6.644, 2.685, 15.518], [10.035, 6.032, 17.578], [6.333, 7.3, 10.749], [5.696, 0.896, 13.261], [8.938, 3.039, 15.208], [3.997, 4.345, 18.707], [1.121, 9.212, 16.743], [4.807, 9.436, 18.853], [7.205, 9.04, 17.64], [6.957, 6.701, 14.984], [10.096, 2.597, 19.177], [-0.064, 7.505, 13.314], [9.523, 0.941, 14.197], [3.834, 8.543, 10.621], [4.487, 7.051, 12.699], [1.792, 5.674, 14.062], [7.47, 4.234, 11.444], [3.127, 7.293, 14.969], [8.766, 3.792, 19.589], [6.555, 4.072, 17.592], [8.513, 10.506, 15.837], [0.674, 4.94, 16.317], [8.144, 7.833, 15.523], [1.23, 1.695, 17.069], [6.34, 1.462, 17.306], [4.483, 0.423, 16.949], [8.209, 5.6, 10.752], [4.797, 1.712, 19.232], [5.313, 2.429, 12.504], [9.951, 9.757, 13.354]]}, "run_times": ["melt and quench of 2 cells with the learned potential PET-MAD, 64 runs (177 atoms): 2,208 to 4,843 s each on 4 vCPUs (AMD EPYC, Intel Xeon).", "r²SCAN relaxation, 127 runs (177 atoms): 506 to 12,526 s each on 16 vCPUs (AMD EPYC, Intel Xeon).", "HSE06 single point, 4 runs (177 atoms): 598 to 713 s each on 16 vCPUs (AMD EPYC).", "r²SCAN relaxation, with no result as it passed its time limit: 21,604 s on 16 vCPUs (AMD EPYC)."]}